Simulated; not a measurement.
{"formula": "CsSrInBr6", "space_group": "P312", "property": "electric field gradients and quadrupole couplings", "method": {"name": "r²SCAN+rVV10", "program": "dft", "known_error": "In our tests on 74 crystals, 83 quadrupole couplings of various elements lay typically 10% from the measured ones, and within 25% four times in five, though small ones can be far off."}, "notes": ["The gradients are for atoms at rest. Vzz is the tensor's principal value of largest size. A coupling is the size of eQVzz/h, for the isotope's tabulated quadrupole moment Q (Stone, IAEA, INDC(NDS)-0833, 2021).", "Spin–orbit coupling is left out, which can move the gradients at and beside In. In our tests it moved some heavy elements' by next to nothing, and Bi's in Bi₂Se₃ by over half.", "The remaining notes are on the crystal's structure and ground state.", "The gap of a halide in r²SCAN+rVV10 is typically 25 to 35% too narrow, by our tests."], "structure": {"cell": {"a": 7.486, "c": 7.654}, "sites": [["Cs", "1a", 0, 0, 0], ["Sr", "1d", "1/3", "2/3", 0.5], ["In", "1f", "2/3", "1/3", 0.5], ["Br", "6l", 0.3862, 0.0343, 0.7088]], "relaxed_in": "r²SCAN+rVV10", "starting_structure": "a calculated one from the Alexandria database"}, "values": {"sites": {"Cs": {"Vzz_1e21_V_per_m2": -3.1, "asymmetry": 0.0, "isotope": "133Cs", "quadrupole_coupling_size_MHz": 0.257, "highest_NQR_line_MHz": 0.055}, "Sr": {"Vzz_1e21_V_per_m2": 2.34, "asymmetry": 0.0, "isotope": "87Sr", "quadrupole_coupling_size_MHz": 17.2, "highest_NQR_line_MHz": 2.87}, "In": {"Vzz_1e21_V_per_m2": -0.87, "asymmetry": 0.0, "isotope": "115In", "quadrupole_coupling_size_MHz": 16.2, "highest_NQR_line_MHz": 2.7}, "Br": {"Vzz_1e21_V_per_m2": 23.9, "asymmetry": 0.32, "Vzz_axis": "towards a neighbouring In", "isotope": "79Br", "quadrupole_coupling_size_MHz": 178, "highest_NQR_line_MHz": 90.8}}}, "ground_state": {"method": "r²SCAN+rVV10", "program": "dft", "energy_above_hull_meV_per_atom": 74, "magnetic_order": "none"}, "notes_on_the_results": {"notes": ["By Löwdin's projections, Br's p orbital along the axis of Vzz holds 1.65 electrons, and the two across it 1.87 each on average. These counts move charge from anions to cations, so they compare only between sites with like neighbours, and to about 0.03 electron. In our tests such counts followed large changes of a gradient, but not always those of about 10%."]}, "run_times": {"this_property": ["r²SCAN+rVV10 single point with electric field gradients (9 atoms, 5×5×5 k-mesh): 33 s on 4 vCPUs (Intel Xeon).", "r²SCAN+rVV10 single point (9 atoms, 5×5×5 k-mesh): 28 s on 4 vCPUs (Intel Xeon).", "Together these used 4.1 vCPU-minutes."]}}